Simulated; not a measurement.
{"formula": "TaO(PO4)", "space_group": "P4/n", "property": "orbital make-up of the electronic states", "method": {"name": "r²SCAN, with Löwdin's projections of the states", "program": "our DFT code", "known_error": "In our tests on 61 crystals, our DFT code and VASP agreed within 0.05 eV on a centre and 1 point on a share nine times in ten, but another choice of orbitals often changes a share by 10 to 60% of itself, and typically moves a centre by 0.1 eV, or by 0.3 for an early metal's d and 0.7 for a metal's p."}, "notes": ["Our DFT code projects the states on free atoms' orbitals, made orthogonal by Löwdin's method, and our own script averages over energy, so counts and shares are approximate.", "A shell's centre is the mean energy of the middle 80% of its filled states, over all its element's atoms, and its marks are the means around their 10% and 90% points. Its count includes its share of the bonds, so a formally empty shell has one too.", "What a shell has below the lowest energy that is counted, as in the 2s bands of N, O and F, is left out, so its count can be short.", "Energies are from the valence-band top, and states are counted down to −12 eV. A shell may have gaps between its marks, so its centre is a mean and needn't be a level. Weight in a distant band can pull a mark far out, and the centre too.", "The shares of the highest filled and the lowest empty state are means over any states that are degenerate with them. Those within 0.3 eV can differ, since a flatter band nearby can outweigh that state.", "The rest of the states lies in shells that aren't named, such as most elements' outer s, or in no orbital, as between the atoms. Most metals' empty p shells aren't projected on, so their neighbours' counts and shares take in part of that weight.", "These states are calculated without spin–orbit coupling, which would split Ta 5d.", "The remaining notes are on the crystal's structure and ground state.", "In a wide-gap oxide of Ti, V, Nb, Ta, Mo or W, the gap in r²SCAN is typically 0 to 15% below the measured edge of absorption, by our tests."], "caution": "The crystal's structure or ground state is in some doubt; see the notes after the results.", "structure": {"origin_choice": 2, "cell": {"a": 6.447, "c": 3.998}, "sites": [["Ta", "2c", 0.25, 0.25, 0.2677], ["P", "2a", 0.25, 0.75, 0], ["O", "2c", 0.25, 0.25, 0.7206], ["O", "8g", 0.0557, 0.738, 0.7821]], "relaxed_in": "r²SCAN", "starting_structure": "a calculated one from the Materials Project"}, "values": {"filled_shells": {"Ta 5d": {"electrons_per_atom": 2.4, "centre_eV": -3.84, "lower_mark_eV": -7.5, "upper_mark_eV": -1.5}, "P 3p": {"electrons_per_atom": 1.0, "centre_eV": -5.61, "lower_mark_eV": -7.0, "upper_mark_eV": -2.4}, "O 2p": {"electrons_per_atom": 5.0, "centre_eV": -2.86, "lower_mark_eV": -6.6, "upper_mark_eV": -0.6}}, "shares_within_0.3_eV_of_the_valence_band_top_percent": {"O 2p": 98, "Ta 5d": 1, "the rest": 1}, "shares_within_0.3_eV_of_the_conduction_band_bottom_percent": {"Ta 5d": 74, "O 2p": 16, "P 3p": 5, "the rest": 5}, "shares_of_the_highest_filled_state_percent": {"O 2p": 98, "Ta 5d": 1, "the rest": 1}, "shares_of_the_lowest_empty_state_percent": {"Ta 5d": 77, "O 2p": 14, "P 3p": 5, "the rest": 5}}, "ground_state": {"method": "r²SCAN", "program": "our DFT code", "energy_above_hull_meV_per_atom": 20, "magnetic_order": "none"}, "notes_on_the_results": {"notes": ["The remaining notes are on the crystal's structure and ground state.", "The crystal lies 20 meV per atom above another structure of this formula, one from the Materials Project in space group Pnma."]}, "run_times": {"this_property": ["Our DFT code, r²SCAN single point with density of states (14 atoms, 112 k-points, 1,134-point k-mesh for the density of states): 11 s on 16 vCPUs (AMD EPYC)."]}}